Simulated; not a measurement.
{"formula": "Mg4Pt2GeSi", "space_group": "P-6m2", "property": "band gap", "method": {"name": "HSE06, without phonons or spin–orbit coupling", "program": "dft", "known_error": "In our tests HSE06 closed several narrow gaps, of up to 0.3 eV, and an optical one of 0.75 eV. A zero can also be false where the real crystal has a lower symmetry."}, "values": {"band_gap_eV": 0.0, "band_gap_with_spin_orbit_eV": null}, "structure": {"cell": {"a": 4.328, "c": 8.497}, "sites": [["Mg", "2g", 0, 0, 0.335], ["Mg", "2h", "1/3", "2/3", 0.1667], ["Pt", "1a", 0, 0, 0], ["Pt", "1d", "1/3", "2/3", 0.5], ["Ge", "1e", "2/3", "1/3", 0], ["Si", "1f", "2/3", "1/3", 0.5]], "relaxed_in": "r²SCAN", "starting_structure": "a calculated one from the Open Quantum Materials Database"}, "ground_state": {"method": "r²SCAN", "program": "dft", "energy_above_hull_meV_per_atom": 42, "band_gap_eV": 0.0, "band_gap_with_spin_orbit_eV": 0.0, "magnetic_order": "none"}, "notes_on_the_results": {"notes": ["HSE06 with spin–orbit coupling wasn't run, since so plain a metal would have no gap with it either."]}, "run_times": {"this_property": ["HSE06 single point with band energies (8 atoms, 196 k-points, bands at 3 k-points): 57 s on 16 vCPUs (AMD EPYC)."]}}